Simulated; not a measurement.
{"formula": "CaRuIr2Ga4", "space_group": "R-3m", "property": "optical response and colour of a metal", "method": {"name": "r²SCAN", "program": "dft", "known_error": "In our tests on 21 metals, its reflectance near 633 nm missed the measured one by 4 percentage points in the median, but by 19 to 28 in copper, TiN and AuAl₂, and in an earlier test by 38 in VN."}, "notes": ["The spectrum is that of independent particles, without local fields or spin–orbit coupling. The free electrons' damping isn't calculated, but taken as 0.1 eV. The transitions between bands are smeared by 0.1 eV, and their lifetimes, which would smooth peaks and dips, are left out.", "A reflectance is a flat surface's at normal incidence, and the colour is that of its mirror reflection in daylight. They and ε are means over polarisations. The film is free-standing and has that mean ε, and the sunlight is AM1.5G. The sphere is far smaller than the wavelength, and a value for a range is a mean over photon energy. The dip is the lowest clear local minimum from 390 to 750 nm, and its place is only rough.", "The lowest plasmon is taken as the first energy at which ε₁ rises through zero with an ε₂ under 2, or under 5 if that zero is sharp. The strongest peak of energy loss can lie far higher. Over 8 eV ε₁ often grazes zero, so the plasmon can be many eV wide, and another zero could have counted. Its energy hasn't been tested against measurement."], "values": {"unscreened_plasma_energy_of_free_electrons_eV": 3.85, "least_unscreened_plasma_energy_over_polarisations_eV": 1.43, "polarisation_of_plasmon_and_onset": "across c", "lowest_plasmon_eV": 18.09, "interband_onset_eV": null, "reflectance_percent": {"450 nm": 49, "550 nm": 49, "633 nm": 52, "650 nm": 52}, "permittivity_at_633_nm": {"ε1": 3.8, "ε2": 20}, "dip_in_reflectance": {"wavelength_nm": 560, "reflectance_percent": 48}, "interband_ε2": {"0.5 eV": 13, "0.75 eV": 18, "1 eV": 32, "1.25 eV": 19, "1.5 eV": 22, "2 eV": 19, "3 eV": 13, "5 eV": 5.5}, "colour_CIELAB": {"L*": 76, "a*": -1, "b*": 1, "C*": 1}, "sunlight_absorbed_by_an_opaque_piece_percent": 47, "daylight_through_a_10_nm_film_percent": 24, "width_of_hyperbolic_range_eV": 0.27, "absorption_of_a_small_sphere_in_water_um2_per_um3": {"400 to 700 nm": 15, "700 to 1350 nm": 4.7}, "mean_interband_ε2_from_800_to_2500_nm": 21}, "structure": {"cell": {"a": 4.19, "c": 26.409}, "sites": [["Ca", "3a", 0, 0, 0], ["Ru", "3b", 0, 0, 0.5], ["Ir", "6c", 0, 0, 0.2372], ["Ga", "6c", 0, 0, 0.1333], ["Ga", "6c", 0, 0, 0.404]], "relaxed_in": "r²SCAN", "starting_structure": "a calculated one from the Alexandria database"}, "ground_state": {"method": "r²SCAN", "program": "dft", "energy_above_hull_meV_per_atom": 49, "magnetic_order": "none"}, "notes_on_the_results": {"notes": ["The free electrons' plasma energy is 3.85 eV (4.6 across c and 1.4 along c). The plasmon is given for light polarised across c, where the crystal conducts best. That polarisation's ε₁ first rises through zero at 0.70 eV, but with an ε₂ of 24 that is too damped to count as a plasmon. The lowest zero that is sharp, or has little loss, is the plasmon at 18.09 eV.", "Up to 8 eV, the mean ε₂ of the transitions between bands has a local peak of 32 at 1.0 eV. For light polarised across c, the ε₂ of the transitions between bands is already over 1 at 0.3 eV, the lowest energy that is looked at, so no onset is given. A clear window, in which it stays under 1 just above the plasmon, is looked for only where the plasmon lies under 5 eV.", "At 633 nm, by axis, ε is −0.58 + 20i across c and 13 + 20i along c. Depending on the polarisation, it reflects 54% across c and 48% along c, a contrast of 6 points.", "Between 0.5 and 5 eV, a small sphere of it in water absorbs with its most prominent peak at 4.85 eV, where its cross-section for each volume is 58 μm² per μm³ and ε is 0.53 + 5.8i for the polarisation that absorbs most. The sphere's plasmon needs ε₁ near −3.5 and a small ε₂.", "From 0.33 eV to 0.60 eV the crystal is hyperbolic: ε₁ is negative for one polarisation and positive for another, and in both larger in size than ε₂. The loss matters least at 0.38 eV, where ε is −96 + 61i across c and 12 + 7.9i along c. Its lower end is set by the positive ε₁, and just beyond it ε is 8.2 + 8.4i along c. Its upper end is set by the negative ε₁, and just beyond it ε is −19 + 21i across c."]}, "run_times": {"this_property": ["r²SCAN single point with independent-particle optics (8 atoms, 512 k-points, 118 bands, k·p interpolation between the k-points): 65 s on 4 vCPUs (AMD EPYC)."]}}